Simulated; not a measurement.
{"series": "NH2NH* → NHNH* + H* on Ru(0001)", "what_changes": "the layer that covers the face", "about": "These values are gathered from the members' own records, and the series may have further members that aren't given here. A pair of members is compared in the methods that have both. The methods disagree on it if two put it in opposite orders, each by more than any stated margin, and it's otherwise too close to tell if one is within that margin. Signs are counted likewise. A percentage is null where the mean size is within the margin. Agreement between methods doesn't show that they're right.", "quantities": [{"quantity": "the top above the reactants, in eV", "methods_and_checks": ["Plane-wave PAW DFT. rev-vdW-DF2 made the structures and vibrations, from starts that learned potentials proposed, and r²SCAN+rVV10, optB88-vdW and RPBE are single points on those structures. optB88-vdW is close kin to rev-vdW-DF2, so their agreement shows little. RPBE has no dispersion, so it binds large fragments too weakly, to the slab and to each other. A star marks what is adsorbed. Energies are electronic, with no zero-point energy unless they say so. PET-MAD ran with D3 dispersion. A covered cell keeps its whole layer, and no barrier to getting through that is counted. Against 15 barriers of small molecules on Ru, Rh, Ir and NiAl, derived from measurements (three are those of functionals that match molecular beams, one of them RPBE), the mean absolute error was 0.41 eV (46% of the mean size) in rev-vdW-DF2, 0.50 (55%) in r²SCAN+rVV10, 0.35 (39%) in optB88-vdW and 0.16 (18%) in RPBE. On average rev-vdW-DF2 put the 7 from the gas 0.56 eV (77%) too low, the 5 splittings on the surface 0.29 eV (31%) too low and the 3 recombinations 0.28 eV (22%) too high. In rev-vdW-DF2, 29 differences between them of over 0.2 eV (0.87 on average) were 58% off, and 86% had the right sign. So rev-vdW-DF2 missed our pass mark (0.2 eV and 25%, with differences under 50% off and 85% right in sign). RPBE met it. Trends between faces are barely tested. No measured case had a halogen, a precursor or a large ligand, or was on Mo or a silicide. That check is of clean faces. Among spectators only two values were checked, water's binding among O on Ru and CO's barrier to burning among O on Rh (with 0.44 of a layer, against the measured 0.5), and the mean absolute error was 0.18 eV (20% of the mean size) in rev-vdW-DF2, 0.33 (37%) in r²SCAN+rVV10, 0.18 (21%) in optB88-vdW and 0.27 (30%) in RPBE. These are too few for a pass."], "members": [{"member": "none", "rev-vdW-DF2": 1.23, "r²SCAN+rVV10": 1.34, "optB88-vdW": 1.27, "RPBE": 1.29}, {"member": "F*, 10 in the cell, or 9.8 a nm²", "rev-vdW-DF2": 1.99, "r²SCAN+rVV10": 2.23, "optB88-vdW": 2.06, "RPBE": 1.96}, {"member": "O*, 12 in the cell, or 11.8 a nm²", "rev-vdW-DF2": 1.63, "r²SCAN+rVV10": 1.8, "optB88-vdW": 1.69, "RPBE": 1.69}], "agreement": {"margin": 0.05, "all methods but RPBE": {"on_each_member's_sign": {"agree": 3, "disagree": 0}, "on_each_pair's_order": {"agree": 3, "disagree": 0}}, "all methods": {"on_each_member's_sign": {"agree": 3, "disagree": 0}, "on_each_pair's_order": {"agree": 3, "disagree": 0}}, "r²SCAN+rVV10 against rev-vdW-DF2": {"on_each_member's_sign": {"agree": 3, "disagree": 0}, "on_each_pair's_order": {"agree": 3, "disagree": 0}, "mean_difference": 0.173, "mean_absolute_difference_as_percent_of_the_mean_size": 10.7, "mean_absolute_difference_in_changes_between_members_as_percent_of_their_mean_size": 17.1}, "optB88-vdW against rev-vdW-DF2": {"on_each_member's_sign": {"agree": 3, "disagree": 0}, "on_each_pair's_order": {"agree": 3, "disagree": 0}, "mean_difference": 0.0567, "mean_absolute_difference_as_percent_of_the_mean_size": 3.5, "mean_absolute_difference_in_changes_between_members_as_percent_of_their_mean_size": 3.9}, "RPBE against rev-vdW-DF2": {"on_each_member's_sign": {"agree": 3, "disagree": 0}, "on_each_pair's_order": {"agree": 3, "disagree": 0}, "mean_difference": 0.03, "mean_absolute_difference_as_percent_of_the_mean_size": 3.1, "mean_absolute_difference_in_changes_between_members_as_percent_of_their_mean_size": 11.8}}}]}